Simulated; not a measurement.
{"formula": "AgPtF6", "space_group": "P-1", "property": "magnetic ordering temperature, exchange couplings and magnons", "method": {"name": "r²SCAN fit to collinear orders' energies, with a classical Monte Carlo", "program": "The DFT code and UppASD 6.0.2", "known_error": "On insulators in our tests, it came within a quarter of the measured ordering temperature for 8 of 17, and was mostly too high."}, "notes": ["The couplings are from the energies of collinear orders, with the relaxed crystal held. 19 runs were made, in cells of up to 32 atoms. The k-meshes have 48 to 96 points.", "The Curie–Weiss temperature is much rougher than an ordering temperature, and can have the wrong sign where couplings compete.", "With the same couplings, quantum spins S would have mean-field and Curie–Weiss temperatures (S + 1)/S times as large as these classical ones.", "An element's sites are numbered as they come in the structure.", "The values leave out spin–orbit coupling.", "The remaining notes are on the crystal's structure and ground state.", "The ground state's two gaps alone don't show whether spin–orbit coupling has inverted the bands.", "r²SCAN can choose the wrong magnetic order, or give one to a crystal that really has none."], "caution": "Some of these results are doubtful; see the notes after them.", "structure": {"cell": {"a": 5.01, "b": 5.062, "c": 10.192, "alpha": 77.09, "beta": 77.51, "gamma": 60.75}, "sites": [["Ag", "1a", 0, 0, 0], ["Ag", "1h", 0.5, 0.5, 0.5], ["Pt", "2i", 0.2017, 0.2872, 0.2497], ["F", "2i", 0.0791, 0.6649, 0.8676], ["F", "2i", 0.1353, 0.4329, 0.634], ["F", "2i", 0.1519, 0.9534, 0.3623], ["F", "2i", 0.2661, 0.6234, 0.1366], ["F", "2i", 0.4665, 0.9829, 0.8657], ["F", "2i", 0.4905, 0.228, 0.3666]], "relaxed_in": "r²SCAN", "starting_structure": "a calculated one from the Materials Cloud three-dimensional crystals database, as copied in the data set Massive Atomic Diversity"}, "values": {"curie_temperature_K": null}, "ground_state": {"method": "r²SCAN", "program": "dft", "energy_above_hull_meV_per_atom": 0, "magnetic_order": "ferromagnetic"}, "notes_on_the_results": {"notes": ["This fit gave KCuF₃ five times its measured temperature, so with spins on Ag none of the figures below is given as a value.", "They are fitted to E = −Σ J e·e over pairs of unit vectors, so a positive J favours parallel spins. There are 10 couplings, out to 7.5 Å, which take in those of longer bonds. Of the couplings, 1 is too small to tell from none, and taken as none. The fit misses the energies by 0.01 meV per spin, where those energies span 6.7 meV per spin. The spins are Ag1 1.0 and Ag2 1.0 μB, by the orders' net moments.", "The chief couplings in meV, each with the first atom's number of such neighbours: Ag1–Ag1 +0.10 (2 at 5.01 Å), +0.83 (2 at 5.06 Å), −0.46 (2 at 5.09 Å); Ag2–Ag2 +0.99 (2 at 5.01 Å), −0.13 (2 at 5.06 Å); Ag1–Ag2 +0.39 (2 at 5.68 Å), +0.56 (2 at 5.72 Å), +0.68 (2 at 5.79 Å), +1.74 (2 at 7.49 Å).", "All of one atom's couplings add up to: Ag1 +7.67, Ag2 +8.45 meV.", "In the model this order is stable against every small turn, so no spiral, canting or other order lies lower.", "In a classical Monte Carlo (UppASD) it orders at 23 K, against 31 K in mean field. The Curie–Weiss temperature is +31 K.", "Magnons, by UppASD's linear spin-wave theory without anisotropy: their band is 27 meV wide, and the stiffness D of ħω = Dq² is 60 meV Å², the geometric mean of three principal values that run from 11 to 250. That is an exchange stiffness A of 0.22 pJ/m.", "The remaining notes are on the crystal's structure and ground state.", "Without a U, the gap in r²SCAN of a compound with moments on an open d shell can be several times too narrow."]}, "run_times": {"this_property": ["r²SCAN single point, 19 runs (spin-polarised): from 14 s (16 atoms, 96 k-points) to 55 s (32 atoms, 54 k-points) on 16 vCPUs, summing to 11 min.", "UppASD, classical Heisenberg Monte Carlo temperature scan with the model's ground state and spin waves (2 spins and 13 couplings per cell, supercells of some thousands of spins): 22 s on 16 vCPUs (AMD EPYC).", "Together these used 3.0 vCPU-hours."]}}